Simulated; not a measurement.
{"fragment": "ring-C5", "formula": "C5", "abbreviations": {"ring-C5": "a ring of bare carbon atoms, C5"}, "face": "Rh(211)", "about": "Part of a survey of atoms and small clusters of C, B, Si and P, some with N or O, which a precursor or co-reactant might leave in the thermal atomic layer deposition of Rh on itself. The slab was cut from the crystal at rev-vdW-DF2's lattice (a = 3.811 Å), and is 8.4 Å thick, with its lowest 50% of atoms held. It has (111) terraces three atoms wide, between (100) steps. In rev-vdW-DF2's tests of this slab with Cl, CO and an adatom, a finer k-mesh than the energies' moved an energy of adsorption by up to 0.02 eV (1.3%), a wider cell (where the site was the same) by 0.006 eV (0.4%), and more held layers by 0.03 eV (1.7%), where the percentages are of those energies' mean size. The clean slab has no moment in rev-vdW-DF2, but r²SCAN+rVV10 has a magnetic state that is 2 meV an atom lower, which isn't used.", "method": "Plane-wave PAW DFT. rev-vdW-DF2 made the structures and vibrations, from starts that learned potentials proposed, and r²SCAN+rVV10, optB88-vdW and RPBE are single points on those structures. optB88-vdW is close kin to rev-vdW-DF2, so their agreement shows little, and RPBE has no dispersion, so it binds large fragments too weakly. A star marks what is adsorbed. Each fragment is alone in its cell on a clean face, where a film that grows is crowded and rough. Energies are electronic, with no zero-point energy unless they say so. The slab is Rh72, with its lowest 36 atoms held, in a cell of 1.07 nm² by 22.5 Å, with a dipole correction. Its k-mesh is 2×2 shifted for structures and 3×3 for energies, which are extrapolated from a Gaussian smearing of 0.2 eV. Each energy had a search for lower electronic states. rev-vdW-DF2's also tested for a magnet, and the other methods have spin only where it found one. Free molecules and solids were relaxed in rev-vdW-DF2 too, in cells and meshes of their own, and each method has one cutoff for them and the slab. Atoms count as bonded within 1.22 times the sum of their covalent radii plus 0.1 Å, and hollows of different stacking aren't told apart. Wavenumbers are with the slab held still, so by the reduced mass the stretch of a bond to one of its atoms is too low, by up to about half where that atom is much the lighter.", "search": "The learned potential PET-MAD relaxed 112 starts, which were made by docking it at random sites. It then tried 96 changes to the lowest. Another learned potential relaxed 144 more starts. DFT relaxed 3 of the proposed structures.", "known_errors": ["Against 9 binding energies of H, O and small molecules on Ru, Rh and Ir, derived from measurements, the mean absolute error was 0.33 eV (29% of the mean size) in rev-vdW-DF2, 0.49 (43%) in r²SCAN+rVV10, 0.33 (29%) in optB88-vdW and 0.29 (25%) in RPBE. In rev-vdW-DF2, all of them were too strong. RPBE's error is mostly that of NH₃ and two alkanes, which it binds too weakly or not at all. In rev-vdW-DF2, 7 differences between them of over 0.2 eV (0.61 on average) were 25% off, and 100% had the right sign. So rev-vdW-DF2 missed our pass mark (0.2 eV and 25%, with differences under 50% off and 85% right in sign). Trends between faces are barely tested. No measured case had a halogen, a precursor or a large ligand, or was on Mo or a compound.", "No measured case had B, Si, P, a bare cluster or a C–C scission, and the error in an energy of formation grows with each atom.", "A random 75 early fragments were searched again, about three times as hard and from another seed. In rev-vdW-DF2 that found a state over 0.1 eV lower (3% of a mean formation energy) in 6 of them, by at most 0.8 eV. The larger ones among them had had about 50 to 65 starts on PET-MAD, where later ones have 112."], "first_starts_that_became_something_else_on_PET-MAD": {"CCCCC*": 13}, "formation_energy_eV": {"reaction": "5 CH4(g) → ring-C5* + 10 H2(g)", "rev-vdW-DF2": 8.98, "r²SCAN+rVV10": 9.73, "optB88-vdW": 9.12, "RPBE": 10.61, "range": "1.63 eV, 17% of their mean size (0.75 eV without RPBE)", "signs": "agree"}, "formation_energy_per_atom_eV": {"rev-vdW-DF2": 1.8, "r²SCAN+rVV10": 1.95, "optB88-vdW": 1.82, "RPBE": 2.12}, "in_rev-vdW-DF2": {"bonded": "C to 2 Rh (×5)", "bonds_to_the_slab_Å": {"C1–Rh(s)": [1.86, 2.51], "C2–Rh(s)": [2.03, 2.33], "C3–Rh(s)": [2.0, 2.14], "C4–Rh(s)": [2.0, 2.14], "C5–Rh(s)": [2.03, 2.33]}, "own_bonds_Å": {"C1–C2": 1.46, "C2–C3": 1.48, "C3–C4": 1.49, "C1–C5": 1.46, "C4–C5": 1.48}, "bader_charge_e": -0.95, "bader_charges_e": {"C1": -0.12, "C2": -0.22, "C3": -0.19, "C4": -0.19, "C5": -0.22}, "work_function_eV": {"clean": 5.15, "with_it": 5.04}, "d_band_centre_of_the_bonded_atoms_when_clean_eV": -1.73, "largest_move_of_a_slab_atom_Å": 1.55, "wavenumbers_cm-1": "245 246 288 347 379 437 527 556 797 806 946 988 1021 1038 1044", "poses_and_their_eV_above_it_on_the_structures_mesh": [["C to 2 Rh (×5)", 0.0], ["C to 2 Rh (×4); C to 1 Rh", 0.11], ["C to 2 Rh (×2); C to 3 Rh (×2); C to 1 Rh", 0.39]], "structure_Å": "C1 0.00 0.00 0.69; C2 -0.44 1.38 0.52; C3 0.81 2.17 0.48; C4 1.96 1.23 0.48; C5 1.44 -0.15 0.52; Rh(s) 0.90 1.10 -1.37; Rh(s) -1.15 -1.40 1.10; Rh(s) -2.42 1.19 0.09; Rh(s) 1.26 3.79 -0.59; Rh(s) 3.46 2.00 -0.59; Rh(s) 1.65 -2.13 0.09"}, "notes_on_the_results": {"doubts": ["It moves an atom of the slab by 1.55 Å, so it doesn't simply lie on the face as that was cut."]}, "run_times": ["a search for a fragment's poses with the learned potential PET-MAD (77 atoms): 493 s on 16 vCPUs (AMD EPYC).", "relaxations with a learned potential, and not DFT (77 atoms): 20 s on one shared H100.", "rev-vdW-DF2 relaxation of a slab, 4 runs (72 to 77 atoms): 34 to 86 s each on 16 vCPUs (AMD EPYC, Intel Xeon).", "rev-vdW-DF2 single point on a slab, with a search for lower electronic states, 3 runs (72 to 77 atoms): 15 to 331 s each on 16 vCPUs (AMD EPYC).", "r²SCAN+rVV10 single point on a slab, with a search for lower electronic states, 2 runs (72 to 77 atoms): 139 to 192 s each on 16 vCPUs (AMD EPYC).", "optB88-vdW single point on a slab, with a search for lower electronic states, 2 runs (72 to 77 atoms): 33 to 84 s each on 16 vCPUs (AMD EPYC).", "RPBE single point on a slab, with a search for lower electronic states, 2 runs (72 to 77 atoms): 38 to 48 s each on 16 vCPUs (AMD EPYC).", "rev-vdW-DF2 force constants of an adsorbate by finite differences in the DFT code (77 atoms): 485 s on 16 vCPUs (AMD EPYC)."]}